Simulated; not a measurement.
{"formula": "YPdSn", "space_group": "P-62m", "property": "Bader charges", "method": {"name": "r²SCAN, with Bader's analysis of the density", "program": "our DFT code", "known_error": "In our tests on over 100 crystals, our DFT code's and VASP's mean charges of an element differed by 0.01 e in the median, and by about 0.3 e at most, in perchlorates, where our DFT code's match a calculation with all the electrons."}, "notes": ["Sites are numbered by element in the order of the structure's list, and are given only where an element's atoms differ by 0.05 e or more.", "A Bader charge is not an oxidation state: in a salt it's usually smaller, and in an alloy it also counts how the atoms share the space.", "Our own script averages the atoms' charges, and gives any maximum of the density on a bond between two like atoms of a non-metal or metalloid to those atoms.", "Electrons between the atoms, as in an electride, count as an atom's unless the density has a maximum there.", "The values leave out spin–orbit coupling.", "The remaining notes are on the crystal's structure and ground state.", "A crystal with this formula and space group has been made, but this one began from another, predicted structure, and needn't have the same arrangement of atoms."], "caution": "The crystal's structure or ground state is in some doubt; see the notes after the results.", "values": {"mean_charges_e": {"Y": 1.65, "Pd": -0.9, "Sn": -0.75}, "charges_of_unlike_sites_e": {"Sn1": -0.21, "Sn2": -1.02}, "mean_basin_volumes_Å3": {"Y": 16.2, "Pd": 23.2, "Sn": 26.6}}, "structure": {"cell": {"a": 7.205, "c": 4.404}, "sites": [["Y", "3f", 0.4299, 0, 0], ["Pd", "3g", 0.7588, 0, 0.5], ["Sn", "1a", 0, 0, 0], ["Sn", "2d", "1/3", "2/3", 0.5]], "relaxed_in": "r²SCAN", "starting_structure": "a calculated one from the Open Quantum Materials Database"}, "ground_state": {"method": "r²SCAN", "program": "our DFT code", "energy_above_hull_meV_per_atom": 99, "magnetic_order": "none"}, "notes_on_the_results": {"notes": ["The remaining notes are on the crystal's structure and ground state.", "The crystal lies 99 meV per atom above another structure of this formula, one from the Materials Project in space group Pnma."]}, "run_times": {"this_property": ["Our DFT code, r²SCAN single point with Bader charges (9 atoms, 539 k-points): 43 s on 4 vCPUs (Intel Xeon)."]}}